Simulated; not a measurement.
{"material": "I-4 Ni₃P(110) on Fm-3m TiN(100)", "family": "joints between two conductors", "design": {"substrate": "TiN", "film": "Ni3P", "fit": 1}, "method": "One abrupt interface between two stoichiometric slabs in vacuum, at 0 K, with the film strained to the substrate. Each crystal was relaxed beforehand in r²SCAN+rVV10 in VASP. The learned potential PET-MAD ranked its faces and endings, and with D3 chose the arrangement, and but for a ferromagnet set the film's thinning and inner displacements and each slab's far face, which DFT holds as they are. r²SCAN+rVV10 in our DFT code (PAW, 480 eV, dipole correction) relaxed up to 6 Å on each side of the interface, and the same atoms of each slab alone, for up to three pairs of endings. The values are those of the pair with the highest work of separation less what its two cuts cost in the potential.", "check_against_measurements": {"summary": "The works were compared with published values for 30 pairs. The 6 pairs of solid elements, whose values rest on estimated surface energies, were 0.27 J/m² off (root mean square), but the 24 of a metal on a carbide, nitride or boride, mostly measured as liquid drops and then raised by 28% (the median by which the solid metals' calculated surface energies exceed their liquids' measured surface tensions), were 1.3 J/m² too high on average, and their differences hardly beat predicting none (1.15 against 1.26 J/m²). The work functions of 41 faces, nearly all of elements, were 0.31 eV off, and 0.11 eV too low on average. Works between other compounds, and the distance, are unchecked. About a fifth of the library was added after this comparison: most of its magnets, ordered alloys and semimetals, every crystal of over 24 atoms, and those with Pr, Nd or a noble gas.", "properties": {"work of separation": {"bar": "missed, with an error in a change of 1.18 J/m², against a bar of 0.45 and 1.44 for predicting no change", "least_change_taken_as_resolved": "1.45 J/m²"}, "contact potential": {"bar": "missed, with an error in a change of 0.41 eV, against a bar of 0.30 and 0.82 for predicting no change", "least_change_taken_as_resolved": "0.45 eV"}}}, "warnings": ["Nothing tests whether the two crystals would react, or whether this interface could be grown. Other faces, endings or oxygen contents can give very different values."], "substrate": {"formula": "TiN", "space_group": "Fm-3m", "lattice_lengths_A": [4.233, 4.233, 4.233], "face": "(100)", "cells_in_the_ending": 1, "outer_planes_before_relaxing": "TiN, TiN at 2.1 Å", "bare_work_function_eV": 2.84}, "film": {"formula": "Ni3P", "space_group": "I-4", "lattice_lengths_A": [8.844, 8.844, 4.317], "face": "(110)", "cells_in_the_ending": 1, "outer_planes_before_relaxing": "Ni₂, NiP at 0.4 Å, P at 1.0 Å, Ni at 1.3 Å", "bare_work_function_eV": 4.89}, "fit": "1 cell of Ni₃P(110) on 3 of TiN(100), with [001] along [001], in 26.9 Å² and 68 atoms; the film is strained by +1.5% and −1.9% in the plane and +0.6% along its normal", "values": {"work_of_separation_J_per_m2": 2.46, "shortest_distance_across_A": 1.96, "contact_potential_eV": 2.05}, "standard_errors": {}, "definitions": {"work_of_separation_J_per_m2": "The energy to part the interface into two relaxed slabs, with the film still strained.", "shortest_distance_across_A": "The shortest distance between an atom of the substrate and one of the film.", "contact_potential_eV": "The film's work function less the substrate's, on the bare faces that join."}, "search": ["the learned potential PET-MAD, with D3's dispersion, relaxed 32 placings, and has a work of separation of 2.58 J/m² for this one", "TiN ends, before relaxing and in one cell of its face, in TiN, TiN at 2.1 Å", "Ni₃P ends, before relaxing and in one cell of its face, in Ni₂, NiP at 0.4 Å, P at 1.0 Å, Ni at 1.3 Å"], "other_endings": [], "bonding": "shortest distance across 1.96 Å (Ni–N, the film's atom first); contacts within 1.17 times their covalent radii and 0.7 Å of both atoms' shortest: Ni–N 11.2 per nm² at 1.96–2.00 Å, Ni–Ti 11.2 per nm² at 2.48–3.16 Å, P–Ti 7.4 per nm² at 2.62–2.81 Å", "structure": {"cell_A": [[2.993, 2.993, 0.0], [-5.986, 2.993, 0.0], [0.0, 0.0, 38.4]], "symbols": "Ti N Ti N Ti N Ti N Ti N Ti N Ti N Ti N Ti N Ti N Ti N Ti N Ti N Ti N Ti N Ti N Ti N Ti N Ni Ni P Ni P Ni Ni Ni Ni Ni Ni P Ni P Ni Ni Ni Ni P Ni P Ni Ni Ni Ni Ni Ni P Ni P Ni Ni", "substrate_atoms": 36, "positions_from_the_learned_potential_A": [[-1.5, 4.49, 7.64], [-2.99, 2.99, 7.46], [-3.0, 2.99, 9.64], [-1.5, 4.49, 9.62], [-1.5, 4.49, 11.72], [-2.99, 2.99, 11.75], [-3.0, 3.0, 13.86], [-1.5, 4.49, 13.84], [-1.5, 4.49, 15.94], [-2.99, 2.99, 15.99], [-2.98, 3.0, 18.07], [-1.49, 4.49, 18.05], [-4.49, 4.49, 7.64], [-5.98, 2.99, 7.46], [2.99, 2.99, 9.64], [-4.49, 4.49, 9.62], [1.49, 1.5, 11.72], [-2.99, 5.98, 11.75], [-2.99, 5.98, 13.86], [-4.49, 4.49, 13.84], [-4.48, 4.49, 15.93], [0.0, 0.0, 15.97], [-5.98, 3.0, 18.05], [-4.47, 4.49, 18.02], [-1.5, 1.49, 7.64], [0.0, 2.99, 7.46], [-0.0, 2.99, 9.64], [-1.5, 1.49, 9.62], [-1.5, 1.5, 11.72], [-0.0, 2.99, 11.75], [0.0, 2.99, 13.86], [-1.5, 1.5, 13.83], [-1.51, 1.49, 15.93], [-0.0, 2.99, 15.98], [-0.04, 2.96, 18.03], [-1.51, 1.49, 18.02], [-2.43, 3.1, 30.94], [-0.01, 2.03, 30.93], [-0.47, 4.12, 30.77], [-5.07, 2.63, 30.67], [-3.98, 4.54, 30.37], [1.48, 3.62, 29.86], [-3.4, 2.41, 28.87], [-1.0, 2.97, 28.82], [0.7, 1.27, 28.52], [-2.89, 4.86, 28.39], [1.22, 3.8, 27.49], [-0.95, 4.3, 27.15], [-2.73, 3.12, 26.55], [1.71, 1.86, 26.63], [-0.4, 2.34, 26.24], [-5.31, 2.93, 26.18], [-0.83, 4.44, 24.88], [1.54, 3.39, 24.89], [-1.9, 2.51, 24.46], [-3.67, 4.04, 24.52], [-5.45, 2.84, 23.95], [-0.01, 1.98, 23.54], [-1.9, 3.94, 22.71], [-2.48, 1.52, 22.56], [2.06, 2.7, 22.38], [-4.41, 3.33, 22.1], [-0.33, 2.58, 21.18], [-2.6, 2.97, 20.86], [-1.48, 4.76, 20.02], [0.01, 0.46, 20.63], [-1.9, 1.17, 19.9], [-4.15, 4.56, 19.96]], "relaxed_positions_A": [[-1.5, 4.49, 7.64], [-2.99, 2.99, 7.46], [-3.0, 2.99, 9.64], [-1.5, 4.49, 9.62], [-1.5, 4.49, 11.72], [-2.99, 2.99, 11.75], [-3.0, 3.0, 13.86], [-1.5, 4.49, 13.83], [-1.49, 4.49, 15.94], [-2.99, 2.99, 16.01], [-2.97, 2.99, 18.11], [-1.49, 4.49, 18.07], [-4.49, 4.49, 7.64], [-5.98, 2.99, 7.46], [2.99, 2.99, 9.64], [-4.49, 4.49, 9.62], [1.49, 1.5, 11.72], [-2.99, 5.98, 11.75], [-2.99, 5.98, 13.86], [-4.49, 4.49, 13.83], [-4.48, 4.49, 15.94], [0.01, -0.0, 16.0], [-5.97, 3.0, 18.09], [-4.47, 4.49, 18.04], [-1.5, 1.49, 7.64], [0.0, 2.99, 7.46], [-0.0, 2.99, 9.64], [-1.5, 1.49, 9.62], [-1.5, 1.5, 11.72], [-0.0, 2.99, 11.75], [-0.0, 2.99, 13.87], [-1.5, 1.5, 13.84], [-1.5, 1.48, 15.94], [0.0, 2.99, 16.01], [-0.03, 2.96, 18.07], [-1.5, 1.49, 18.03], [-2.46, 3.09, 31.0], [-0.04, 2.03, 30.98], [-0.5, 4.11, 30.82], [-5.1, 2.63, 30.73], [-4.01, 4.54, 30.43], [1.45, 3.62, 29.91], [-3.43, 2.41, 28.92], [-1.02, 2.96, 28.88], [0.67, 1.27, 28.58], [-2.92, 4.85, 28.44], [1.19, 3.79, 27.54], [-0.98, 4.3, 27.2], [-2.76, 3.12, 26.61], [1.69, 1.86, 26.68], [-0.43, 2.33, 26.29], [-5.34, 2.92, 26.24], [-0.86, 4.44, 24.93], [1.52, 3.39, 24.93], [-1.93, 2.51, 24.49], [-3.69, 4.04, 24.56], [-5.47, 2.85, 23.99], [-0.03, 2.0, 23.58], [-1.92, 3.94, 22.74], [-2.51, 1.53, 22.58], [2.05, 2.71, 22.41], [-4.41, 3.33, 22.13], [-0.33, 2.58, 21.19], [-2.59, 2.98, 20.89], [-1.47, 4.75, 20.05], [0.0, 0.45, 20.67], [-1.9, 1.17, 19.92], [-4.17, 4.55, 19.98]], "largest_force_eV_per_A": 0.023}, "run_times": ["structure search with the learned potential PET-MAD and D3 (68 atoms): 153 s on 16 vCPUs (AMD EPYC).", "r²SCAN+rVV10 relaxation of a slab in our DFT code, 3 runs (32 to 68 atoms): 28 to 150 s each on 16 vCPUs (AMD EPYC, Intel Xeon).", "r²SCAN+rVV10 single point of a slab in our DFT code, 3 runs (32 to 68 atoms): 47 to 135 s each on 16 vCPUs (Intel Xeon)."]}